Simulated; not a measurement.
{"title": "Ligand exchange on a hydrogen-ended face, on Si(100)-(2×1), with one H on each dimer atom: V(NMe₂)₄ binds at Si–H and loses NMe₂ as HNMe₂", "sort": "ligand exchange on a hydrogen-ended face", "process": "Steps of this sort occur in a precursor's half-cycle of atomic layer deposition. These molecules and this surface are one of many combinations that were calculated for comparison, and need not be a working process.", "equation": "Si–H* + V(NMe₂)₄ → Si–V(NMe₂)₃* + HNMe₂", "notation": "A star marks what is bound to the surface. NMe₂ is dimethylamido.", "surface": "Si(100)-(2×1), with one H on each dimer atom", "molecules": ["V(NMe₂)₄, tetrakis(dimethylamido)vanadium", "HNMe₂, dimethylamine"], "series": [{"series": "on several surfaces: V(NMe₂)₄ binds at X–H and loses NMe₂ as HNMe₂", "what_changes": "the surface", "here": "Si(100)-(2×1), with one H on each dimer atom"}, {"series": "on Si(100)-(2×1), with one H on each dimer atom: M(NMe₂)₄ binds at Si–H and loses NMe₂ as HNMe₂", "what_changes": "the central atom M", "here": "V"}, {"series": "on Si(100)-(2×1), with one H on each dimer atom: VL₄ binds at Si–H and loses L as HL", "what_changes": "the ligand L", "here": "NMe₂"}], "method": {"slab": "The slab was cut from the bulk crystal, with 7 atomic layers and an H-capped back. The lowest 2 layers and their H are held. The cell has r²SCAN+rVV10's own lattice constants. This is the flat monohydride, whereas a wafer that was last cleaned in HF is rougher and richer in H. For this record DFT relaxed all but the 32 held atoms of the slab's 80 (Si₅₆H₂₄), in a periodic cell of 10.87 by 10.87 Å at 90° (1.18 nm²) that is 30 Å high.", "dft": "Plane-wave PAW DFT in our DFT code, with a cutoff of 510 eV (around which the plane waves fade out), a 2×2 mesh of k-points shifted from Γ by 0.5 and 0.5 of a step, Gaussian smearing of 0.01 eV and a dipole correction. Each gas is one molecule in a box, at the same cutoff. Structures were converged on r²SCAN+rVV10's own forces, to 0.03 eV/Å unless a doubt says otherwise, by our optimiser, in which a learned potential only chooses the next point. Each energy is then a single point with a search for lower electronic states, magnetic ones included. The values in HSE06-D3(BJ), rev-vdW-DF2 and RPBE are such single points on r²SCAN+rVV10's structures, and not those methods' own minima or saddles. RPBE has no dispersion term, so can put a state that dispersion binds, as it does a large adsorbed molecule, far too high.", "search": "Paths were searched with the potential PET-MAD (PET-MAD-S 1.6, learned from r²SCAN without spin), with D3(BJ) added. From 2 choices of reacting atoms it relaxed 224 poses with the bonds half made, tried to climb from 35 of them to saddles, and drove the bonds from 20 other starts, and found 16 paths, repeats included. A second learned potential made 155 further searches for saddles and relaxed 200 poses of the adsorbed gas. 2 of the lowest paths were then tried in DFT. The record gives one that runs downhill from the gas if there is one, and otherwise the lowest, preferring those without side reactions. Each saddle has a negative curvature in DFT, and was followed down on both sides. A lower path, or another reaction altogether, may exist. Any barrier between the gas and the path's start wasn't searched for in DFT.", "clusters": "A value “on a cluster” is the slab's in HSE06-D3(BJ), plus the named method's less HSE06-D3(BJ)'s on C8H34N4Si4V, which is cut from each structure around the reacting atoms, with H on its 8 cut bonds. A gas is its own cluster. Those runs are our DFT code's, all-electron and scalar-relativistic, with the functionals in x2c-TZVPPall with added diffuse functions, and with no counterpoise correction. Whatever the cluster leaves out, such as most of a molecule's binding by dispersion, stays the hybrid's. As a test of the cut, the change from r²SCAN+rVV10 to HSE06-D3(BJ) in the barrier differs by 0.02 eV between cluster and slab, or 3% of that value.", "zero_point_terms": "They are harmonic, from the vibrations of 19 atoms at and around the reacting bonds, with all the others held. Each is for r²SCAN+rVV10's own states, and needn't suit a method whose value is between others. None is given for a value whose free molecule isn't wholly among those atoms.", "warnings": "The optimiser's points go through the program's interface for dynamics, which can warn of a trajectory's energy whenever the search jumps to an unrelated structure. A real change of electronic state at a given structure shows against its single point, and is then listed as a doubt."}, "known_errors": ["This sort of step hasn't been checked against measurements. Where 17 of our saddles' energies from the gas were set against experiments, mostly for small molecules on silicon and metals, r²SCAN+rVV10 was off by 0.38 eV on average (70% of their mean size), and too low in 16. On the same structures the error was 0.30 eV (55%) in rev-vdW-DF2, 0.28 eV (51%) in RPBE.", "In 97 random steps of this kind, searched with one potential, a second search with twice the tries found a path more than 0.1 eV lower, or one with no barrier, in 16, where barriers averaged 0.9 eV. Three slower ones hadn't ended, and neither search can find a mechanism that wasn't among its routes.", "On our structures, mostly of non-metals, VASP's single points repeated 133 of r²SCAN+rVV10's barriers to 0.008 eV on average (1% of their mean size), and 159 reaction energies to 0.012 eV (1%). A finer k-mesh moved such values by under 0.01 eV on average (under 1%), and by 0.17 eV at most.", "Energies are electronic ones, extrapolated to no smearing, with no zero-point, thermal or entropy terms and no spin–orbit coupling. They hold for this slab and coverage, and the slab's size wasn't varied for this case."], "doubts": ["Some of these results are doubtful; see the notes after them."], "reacting_bonds": {"site_and_mechanism": "at a SiH bonded to three Si, with that group's own hydrogen", "bonds_to_form": ["H79–N92", "V81–Si55"], "bonds_to_break": ["Si55–H79"], "bonds_free_to_break_or_stay": ["V81–N92"]}, "outcome": "One saddle was found on the path.", "values": [{"quantity": "barrier", "definition": "The energy of the saddle less that of the adsorbed complex. The path itself starts 0.37 eV above the latter, and no barrier between those two was calculated.", "eV": {"r²SCAN+rVV10": 0.76, "HSE06-D3(BJ)": 0.79, "rev-vdW-DF2": 0.7, "RPBE": 0.72, "ωB97M-V on a cluster": 1.03}, "agreement": "The slab's 3 methods with dispersion span 0.09 eV, or 12% of r²SCAN+rVV10's value.", "zero_point_term_to_add_eV": {"r²SCAN+rVV10": -0.04}}, {"quantity": "saddle's energy from the gas", "definition": "The energy of the saddle less that of the reactants apart. It's negative where the saddle lies below the gas's level.", "eV": {"r²SCAN+rVV10": 0.11, "HSE06-D3(BJ)": -0.02, "rev-vdW-DF2": 0.09, "RPBE": 1.36, "ωB97M-V on a cluster": 0.26}, "agreement": "The slab's 3 methods with dispersion lie on both sides of zero, and span 0.13 eV, or 118% of r²SCAN+rVV10's value. RPBE, without dispersion, has the same sign as r²SCAN+rVV10."}, {"quantity": "reverse barrier", "definition": "The energy of the saddle less that of the path's end.", "eV": {"r²SCAN+rVV10": 0.24, "HSE06-D3(BJ)": 0.32, "rev-vdW-DF2": 0.19, "RPBE": -0.39, "ωB97M-V on a cluster": 0.47}, "agreement": "The slab's 3 methods with dispersion span 0.13 eV, or 54% of r²SCAN+rVV10's value. RPBE, without dispersion, has the opposite sign to r²SCAN+rVV10.", "zero_point_term_to_add_eV": {"r²SCAN+rVV10": -0.2}}, {"quantity": "largest rise", "definition": "Each method's own largest rise from one state to a later one, between the reactants and the products, among the states that it calculated. In r²SCAN+rVV10 it's from the adsorbed complex to the saddle.", "eV": {"r²SCAN+rVV10": 0.76, "HSE06-D3(BJ)": 0.79, "rev-vdW-DF2": 0.7, "RPBE": 1.75, "ωB97M-V on a cluster": 1.03}, "agreement": "The slab's 3 methods with dispersion span 0.09 eV, or 12% of r²SCAN+rVV10's value.", "zero_point_term_to_add_eV": {"r²SCAN+rVV10": -0.04}}, {"quantity": "adsorption energy", "definition": "The energy of the adsorbed complex less that of the reactants apart. It's negative where the gas binds, before it reacts. Only places near the reacting sites were searched.", "eV": {"r²SCAN+rVV10": -0.65, "HSE06-D3(BJ)": -0.8, "rev-vdW-DF2": -0.61, "RPBE": 0.65, "ωB97M-V on a cluster": -0.77}, "agreement": "The slab's 3 methods with dispersion agree on the sign, and span 0.19 eV, or 29% of r²SCAN+rVV10's value. RPBE, without dispersion, has the opposite sign to r²SCAN+rVV10."}, {"quantity": "reaction energy", "definition": "The energy of the products apart less that of the reactants apart. It's negative where the step releases energy. The surface after was relaxed from this path's end, and may not be in its lowest form.", "eV": {"r²SCAN+rVV10": -0.16, "HSE06-D3(BJ)": -0.46, "rev-vdW-DF2": -0.18, "RPBE": 0.69, "ωB97M-V on a cluster": -0.3}, "agreement": "The slab's 3 methods with dispersion agree on the sign, and span 0.30 eV, or 188% of r²SCAN+rVV10's value. RPBE, without dispersion, has the opposite sign to r²SCAN+rVV10."}, {"quantity": "reaction energy before anything leaves", "definition": "The energy of the path's end less that of the reactants apart.", "eV": {"r²SCAN+rVV10": -0.13, "HSE06-D3(BJ)": -0.34, "rev-vdW-DF2": -0.1, "RPBE": 1.75, "ωB97M-V on a cluster": -0.21}, "agreement": "The slab's 3 methods with dispersion agree on the sign, and span 0.24 eV, or 185% of r²SCAN+rVV10's value. RPBE, without dispersion, has the opposite sign to r²SCAN+rVV10."}, {"quantity": "desorption energy of what leaves", "definition": "The energy of the products apart less that of the path's end. It includes the surface's relaxation afterwards, and no barrier to it was searched for.", "eV": {"r²SCAN+rVV10": -0.03, "HSE06-D3(BJ)": -0.12, "rev-vdW-DF2": -0.08, "RPBE": -1.06, "ωB97M-V on a cluster": -0.09}, "agreement": "The slab's 3 methods with dispersion agree on the sign, and span 0.09 eV.", "zero_point_term_to_add_eV": {"r²SCAN+rVV10": -0.07}}], "rate_constants": {"about": "log₁₀ of rates in s⁻¹ over one saddle at one site, by harmonic transition-state theory. Each takes its method's energies, and r²SCAN+rVV10's quantum vibrations of the atoms that the zero-point terms cover, with those under 50 cm⁻¹ raised to that. The spread is that of the methods with dispersion. It isn't the whole error, since tunnelling, other paths, anharmonic motion and the other atoms' entropy are left out. None is given where a barrier is too low for the theory, or from a molecule that the method binds by under 3kT. They haven't been checked against measurements, and aren't rates of growth or etching.", "tables": [{"of": "From the adsorbed complex over the saddle. The molecule can desorb instead, so this doesn't rank gases by how readily they react.", "rates": [{"celsius": 100, "log10_per_second": {"r²SCAN+rVV10": 2.5, "HSE06-D3(BJ)": 2.2, "rev-vdW-DF2": 3.4, "RPBE": null, "ωB97M-V on a cluster": -1.0}, "spread_in_decades": 4.4}, {"celsius": 200, "log10_per_second": {"r²SCAN+rVV10": 4.6, "HSE06-D3(BJ)": 4.4, "rev-vdW-DF2": 5.3, "RPBE": null, "ωB97M-V on a cluster": 1.8}, "spread_in_decades": 3.5}, {"celsius": 300, "log10_per_second": {"r²SCAN+rVV10": 6.0, "HSE06-D3(BJ)": 5.8, "rev-vdW-DF2": 6.5, "RPBE": null, "ωB97M-V on a cluster": 3.7}, "spread_in_decades": 2.8}, {"celsius": 400, "log10_per_second": {"r²SCAN+rVV10": 7.0, "HSE06-D3(BJ)": 6.8, "rev-vdW-DF2": 7.4, "RPBE": null, "ωB97M-V on a cluster": 5.0}, "spread_in_decades": 2.4}]}]}, "notes": ["Where two minima follow each other on the path, the saddle between them wasn't located. They can differ in conformation or in bonding.", "A separate search over sites and conformers found no product of this equation alone that lies more than 0.05 eV below this path's.", "HSE06-D3(BJ)'s values, and those on a cluster that build on them, are less sure, since the program warned of the saddle and the path's end (dispersion reference change)."], "states": {"about": "All of these are r²SCAN+rVV10's, unless a key names another method. An atom's number is its place in the cell, and a bonded neighbour is any atom within about 1.3 times the sum of the covalent radii, which at a saddle can be a mere contact. Energies count from the surface before the step, with any arriving gas far away. An imaginary wavenumber is from DFT's curvature along a direction that the optimiser's model gave, so its size is a lower limit. Stiff vibrations are the harmonic ones above 1300 cm⁻¹, of the atoms around the reacting bonds alone. Bader's charges are left out where their basins were doubtful, and on a slab with covalent bonds between like atoms, where their signs can mislead. Löwdin's are on another scale, and are too positive by the electrons that their orbitals miss, as their mean shows. Atoms' moments are Hirshfeld's. A slab's gap and edges are those of the whole thin slab at its k-points, surface states and underside included, so they aren't the material's own. Those points omit Γ, so they can overstate even the slab's gap, and serve only to compare states. Where a molecule has no bound empty level, its LUMO is a state of its box. The dipole is the whole cell's, and is positive where its positive end is on top.", "in_order": [{"state": "the surface before the step", "is": "a minimum", "lengths_Å": {"Si55–H79": 1.49}, "stiff_vibrations_per_cm": [2154, 2161], "bonded_neighbours_Å": {"Si55": "H79 1.49, Si42 2.36, Si47 2.36, Si54 2.41", "H79": "Si55 1.49"}, "loewdin_charges_e": {"Si55": 0.15, "H79": -0.04, "mean of all atoms": 0.04}, "gap_eV": {"r²SCAN+rVV10": 1.69, "HSE06-D3(BJ)": 2.12}, "band_edges_from_the_vacuum_eV": {"r²SCAN+rVV10": {"highest_filled": -5.24, "lowest_empty": -3.56}, "HSE06-D3(BJ)": {"highest_filled": -5.49, "lowest_empty": -3.37}}, "dipole_e_Å": 0.04}, {"state": "the arriving gas", "is": "a molecule of VC₈H₂₄N₄", "lengths_Å": {"V81–N92": 1.87}, "bonded_neighbours_Å": {"V81": "N110 1.87, N92 1.87, N83 1.87, N101 1.87", "N92": "C91 1.45, C93 1.45, V81 1.87"}, "loewdin_charges_e": {"V81": 1.22, "N92": -0.43, "mean of all atoms": 0.04}, "moments_muB": {"molecule": 1.0, "V81": 1.04}, "homo_lumo_gap_eV": {"r²SCAN+rVV10": 2.49, "HSE06-D3(BJ)": 4.2}}, {"state": "the adsorbed complex", "is": "a minimum off the path, the lowest that was found with the gas whole, which may lie at another site", "energy_eV": -0.65, "lengths_Å": {"V81–N92": 1.87, "H117–Si44": 3.06, "H103–Si43": 3.07}, "bonded_neighbours_Å": {"Si43": "Si36 2.35, Si51 2.36, Si52 2.36, Si39 2.38", "Si44": "Si37 2.35, Si53 2.36, Si52 2.36, Si40 2.38", "V81": "N92 1.87, N101 1.87, N110 1.87, N83 1.87", "N92": "C93 1.45, C91 1.45, V81 1.87", "H103": "C100 1.10", "H117": "C111 1.10"}, "loewdin_charges_e": {"Si43": 0.01, "Si44": 0.01, "V81": 1.22, "N92": -0.42, "H103": 0.14, "H117": 0.14, "mean of all atoms": 0.04}, "moments_muB": {"cell": 1.0, "V81": 1.03}, "gap_eV": {"r²SCAN+rVV10": 0.72, "HSE06-D3(BJ)": 2.11}, "dipole_e_Å": 0.18}, {"state": "the path's start", "is": "a minimum", "energy_eV": -0.27, "lengths_Å": {"H79–N92": 2.39, "V81–Si55": 4.61, "Si55–H79": 1.49, "V81–N92": 1.9}}, {"state": "the saddle", "is": "a saddle", "energy_eV": 0.11, "lengths_Å": {"H79–N92": 1.36, "V81–Si55": 4.36, "Si55–H79": 1.79, "V81–N92": 1.98}, "angles_deg": {"Si55–H79–N92": 167, "V81–N92–H79": 109, "H79–Si55–V81": 19, "N92–V81–Si55": 40}, "imaginary_wavenumber_per_cm": 936, "bonded_neighbours_Å": {"Si55": "H79 1.79, Si47 2.37, Si42 2.37, Si54 2.42", "H79": "Si55 1.79", "V81": "N83 1.84, N110 1.84, N101 1.86, N92 1.98", "N92": "C93 1.46, C91 1.47, V81 1.98"}, "loewdin_charges_e": {"Si55": -0.15, "H79": 0.11, "V81": 1.22, "N92": -0.38, "mean of all atoms": 0.04}, "moments_muB": {"cell": 1.0, "V81": 1.02}, "gap_eV": {"r²SCAN+rVV10": 1.42, "HSE06-D3(BJ)": 2.0}, "dipole_e_Å": 1.04}, {"state": "intermediate 1", "is": "a minimum", "energy_eV": 0.02, "lengths_Å": {"H79–N92": 1.1, "V81–Si55": 4.34, "Si55–H79": 2.14, "V81–N92": 2.04}}, {"state": "the path's end", "is": "a minimum", "energy_eV": -0.13, "lengths_Å": {"H79–N92": 1.02, "V81–Si55": 2.86, "Si55–H79": 2.79, "V81–N92": 2.28}, "bonded_neighbours_Å": {"Si55": "Si42 2.39, Si47 2.41, Si54 2.44, V81 2.86", "H79": "N92 1.02", "V81": "N83 1.84, N110 1.87, N101 1.91, N92 2.28, Si55 2.86", "N92": "H79 1.02, C91 1.47, C93 1.47, V81 2.28"}, "loewdin_charges_e": {"Si55": -0.29, "H79": 0.3, "V81": 1.16, "N92": -0.36, "mean of all atoms": 0.03}, "moments_muB": {"cell": 1.0, "V81": 1.12}, "gap_eV": {"r²SCAN+rVV10": 1.37, "HSE06-D3(BJ)": 2.03}, "dipole_e_Å": 0.81}, {"state": "the surface after the step", "is": "a minimum", "lengths_Å": {"V81–Si55": 2.55}, "stiff_vibrations_per_cm": [2154], "bonded_neighbours_Å": {"Si55": "Si42 2.37, Si47 2.38, Si54 2.41, V81 2.55", "V81": "N83 1.83, N101 1.85, N110 1.85, Si55 2.55"}, "loewdin_charges_e": {"Si55": -0.23, "V81": 1.1, "mean of all atoms": 0.04}, "moments_muB": {"cell": 1.0, "V81": 1.08}, "gap_eV": {"r²SCAN+rVV10": 1.49, "HSE06-D3(BJ)": 2.1}, "band_edges_from_the_vacuum_eV": {"r²SCAN+rVV10": {"highest_filled": -4.15, "lowest_empty": -2.66}, "HSE06-D3(BJ)": {"highest_filled": -4.61, "lowest_empty": -2.51}}, "dipole_e_Å": 0.63}, {"state": "the leaving gas", "is": "a molecule of C₂H₇N", "lengths_Å": {"H79–N92": 1.01}, "bonded_neighbours_Å": {"H79": "N92 1.01", "N92": "H79 1.01, C91 1.45, C93 1.45"}, "loewdin_charges_e": {"H79": 0.31, "N92": -0.41, "mean of all atoms": 0.04}, "homo_lumo_gap_eV": {"r²SCAN+rVV10": 5.15, "HSE06-D3(BJ)": 5.61}}]}, "structures": {"about": "Positions in Å of the reacting groups and the atoms that hold them, with the vacuum along +z. The slab is periodic in its plane, so two bonded atoms may be printed a cell apart. The minima and saddles are r²SCAN+rVV10's.", "the path's start": "Si42 6.88 9.43 13.72; Si47 9.58 12.15 13.74; Si54 10.37 8.66 14.94; Si55 8.66 10.35 14.95; H79 8.28 10.66 16.36; V81 7.43 10.47 19.39; C82 8.15 7.77 18.53; N83 8.19 8.79 19.55; C84 9.10 8.46 20.63; H85 7.87 6.79 18.96; H86 9.14 7.64 18.05; H87 7.43 8.03 17.76; H88 9.20 9.30 21.32; H89 10.11 8.23 20.23; H90 8.77 7.58 21.19; C91 10.14 11.19 18.36; N92 8.75 11.52 18.54; C93 8.45 12.86 18.10; H94 10.80 11.89 18.89; H95 10.43 11.23 17.29; H96 10.35 10.18 18.71; H97 9.10 13.61 18.58; H98 8.58 12.97 17.01; H99 7.42 13.14 18.33; C100 6.88 10.56 22.37; N101 6.85 11.13 21.05; C102 6.13 12.38 21.01; H103 5.87 10.46 22.78; H104 7.33 9.57 22.37; H105 7.45 11.19 23.08; H106 5.12 12.28 21.43; H107 6.02 12.74 19.98; H108 6.65 13.17 21.58; C109 5.43 11.04 17.34; N110 5.87 10.17 18.40; C111 4.81 9.33 18.90; H112 6.25 11.66 16.97; H113 4.61 11.70 17.65; H114 5.05 10.46 16.48; H115 5.19 8.63 19.65; H116 4.35 8.74 18.09; H117 4.00 9.92 19.36", "the saddle": "Si42 6.91 9.47 13.77; Si47 9.55 12.11 13.73; Si54 10.33 8.70 14.94; Si55 8.63 10.41 15.10; H79 8.42 10.86 16.82; V81 7.30 10.33 19.25; C82 8.01 7.57 18.56; N83 8.12 8.70 19.46; C84 9.15 8.53 20.45; H85 7.83 6.64 19.12; H86 8.93 7.44 17.97; H87 7.18 7.72 17.86; H88 9.32 9.45 21.01; H89 10.10 8.25 19.98; H90 8.89 7.73 21.17; C91 9.98 11.14 18.32; N92 8.54 11.33 18.08; C93 8.23 12.75 17.92; H94 10.29 11.58 19.28; H95 10.56 11.62 17.53; H96 10.21 10.08 18.32; H97 8.59 13.34 18.77; H98 8.71 13.14 17.01; H99 7.16 12.91 17.81; C100 6.98 10.69 22.20; N101 6.90 11.20 20.86; C102 6.11 12.41 20.78; H103 5.98 10.54 22.64; H104 7.50 9.73 22.23; H105 7.52 11.38 22.86; H106 5.10 12.26 21.21; H107 5.98 12.74 19.75; H108 6.58 13.23 21.34; C109 5.23 10.82 17.29; N110 5.72 9.99 18.36; C111 4.70 9.12 18.91; H112 6.05 11.36 16.81; H113 4.47 11.54 17.62; H114 4.76 10.19 16.51; H115 5.12 8.49 19.70; H116 4.29 8.46 18.14; H117 3.87 9.70 19.34", "the path's end": "Si42 6.93 9.46 13.79; Si47 9.53 12.09 13.79; Si54 10.32 8.72 14.97; Si55 8.58 10.41 15.24; H79 10.02 12.10 16.93; V81 7.91 10.71 18.00; C82 8.41 7.83 18.17; N83 8.82 9.19 18.48; C84 10.09 9.20 19.17; H85 8.31 7.24 19.10; H86 9.17 7.33 17.55; H87 7.47 7.82 17.64; H88 10.42 10.22 19.35; H89 10.86 8.69 18.58; H90 10.02 8.68 20.14; C91 10.34 12.88 18.78; N92 9.44 12.37 17.73; C93 8.56 13.45 17.26; H94 9.74 13.12 19.66; H95 10.85 13.79 18.44; H96 11.08 12.14 19.03; H97 7.97 13.81 18.11; H98 9.13 14.28 16.84; H99 7.88 13.08 16.49; C100 8.10 11.55 20.87; N101 7.45 11.67 19.59; C102 6.23 12.44 19.71; H103 7.47 11.00 21.59; H104 9.05 11.01 20.79; H105 8.31 12.53 21.33; H106 5.53 11.99 20.43; H107 5.73 12.53 18.75; H108 6.44 13.46 20.08; C109 5.28 10.68 16.79; N110 6.17 10.07 17.74; C111 5.45 9.32 18.74; H112 5.83 11.26 16.05; H113 4.56 11.36 17.28; H114 4.68 9.93 16.26; H115 6.13 8.91 19.48; H116 4.89 8.49 18.28; H117 4.71 9.95 19.26"}, "notes_on_the_results": {"doubts": ["Another proposed path, which might be lower, came to nothing in DFT. The path has a hump, at which no saddle was found."]}, "run_times": ["search for the step's paths with the learned potential PET-MAD and D3(BJ) (117 atoms): 5,402 s on 16 vCPUs (AMD EPYC).", "first guesses at the step's saddles with the learned potential PET-MAD and D3(BJ) (117 atoms): 509 s on 16 vCPUs (AMD EPYC).", "searches for saddles and their ends with a learned potential, and not DFT, 3 runs (117 atoms): 33 to 126 s each on one shared H100.", "turning groups about their bonds, with no energies: 4 s on 4 vCPUs (AMD EPYC).", "relaxations with a learned potential, and not DFT, 2 runs (107 to 117 atoms): 24 to 29 s each on one shared H100.", "checks of the proposed structures with the learned potential PET-MAD and D3(BJ), 2 runs (117 atoms): 46 to 267 s each on 8 vCPUs (AMD EPYC, Intel Xeon).", "r²SCAN+rVV10 relaxation in our DFT code, with the learned potential PET-MAD choosing the steps, 10 runs (80 to 117 atoms): 33 to 1,826 s each on 16 vCPUs (AMD EPYC, Intel Xeon).", "r²SCAN+rVV10 single point in our DFT code, with a search for lower electronic states, 14 runs (80 to 117 atoms): 61 to 704 s each on 16 vCPUs (AMD EPYC, AMD EPYC 9755, Intel Xeon, Intel Xeon 6975P-C).", "r²SCAN+rVV10 relaxation of a molecule in our DFT code, with the learned potential PET-MAD choosing the steps (37 atoms): 242 s on 16 vCPUs (Intel Xeon).", "r²SCAN+rVV10 single point of a molecule in our DFT code, with a search for lower electronic states (37 atoms): 52 s on 16 vCPUs (AMD EPYC).", "r²SCAN+rVV10 search for saddles and their ends in our DFT code, with the learned potential PET-MAD choosing the steps (117 atoms): 6,392 s on 16 vCPUs (AMD EPYC).", "search for the lowest product with the learned potential PET-MAD and D3(BJ) (117 atoms): 451 s on 16 vCPUs (AMD EPYC).", "r²SCAN+rVV10 relaxation of a molecule in our DFT code, with the learned potential PET-MAD choosing the steps, 2 runs (10 atoms): 21 to 27 s each on 8 vCPUs (AMD EPYC).", "r²SCAN+rVV10 single point of a molecule in our DFT code, with a search for lower electronic states, 2 runs (10 atoms): 24 s each on 8 vCPUs (AMD EPYC).", "rev-vdW-DF2 single point of a molecule in our DFT code, with a search for lower electronic states (37 atoms): 85 s on 16 vCPUs (Intel Xeon).", "RPBE single point of a molecule in our DFT code, with a search for lower electronic states (37 atoms): 56 s on 16 vCPUs (Intel Xeon).", "HSE06-D3(BJ) single point of a molecule in our DFT code, with a search for lower electronic states (37 atoms): 13 s on one H100.", "rev-vdW-DF2 single point of a molecule in our DFT code, with a search for lower electronic states (10 atoms): 24 s on 8 vCPUs (AMD EPYC).", "RPBE single point of a molecule in our DFT code, with a search for lower electronic states (10 atoms): 21 s on 8 vCPUs (AMD EPYC).", "HSE06-D3(BJ) single point of a molecule in our DFT code, with a search for lower electronic states (10 atoms): 24 s on 8 vCPUs (AMD EPYC).", "rev-vdW-DF2 single point in our DFT code, with a search for lower electronic states (80 atoms): 32 s on 16 vCPUs (AMD EPYC).", "RPBE single point in our DFT code, with a search for lower electronic states (80 atoms): 24 s on 16 vCPUs (AMD EPYC).", "HSE06-D3(BJ) single point in our DFT code, with a search for lower electronic states (80 atoms): 20 s on one H200.", "rev-vdW-DF2 single points on 4 structures in our DFT code, with a search for lower electronic states (117 atoms): 464 s on 16 vCPUs (AMD EPYC).", "RPBE single points on 4 structures in our DFT code, with a search for lower electronic states (117 atoms): 630 s on 16 vCPUs (Intel Xeon).", "HSE06-D3(BJ) single points on 4 structures in our DFT code, with a search for lower electronic states (117 atoms): 77 s on one H100.", "r²SCAN+rVV10 force constants by finite differences in our DFT code, 6 runs (37 to 117 atoms): 232 to 4,771 s each on 16 vCPUs (AMD EPYC, AMD EPYC 9755, Intel Xeon, Intel Xeon Platinum 8488C).", "r²SCAN+rVV10 force constants by finite differences in our DFT code (10 atoms): 257 s on 8 vCPUs (AMD EPYC).", "single points of a molecule or a capped cluster in HSE06-D3(BJ), ωB97M-V, r²SCAN+rVV10, in a triple-zeta basis, in our DFT code, 4 runs (10 to 41 atoms): 6 to 302 s each on 8 vCPUs (AMD EPYC, AMD EPYC 9755, Intel Xeon).", "single points of a molecule or a capped cluster in HSE06-D3(BJ), ωB97M-V, r²SCAN+rVV10, in a triple-zeta basis, in our DFT code, 3 runs (51 atoms): 295 to 798 s each on 16 vCPUs (Intel Xeon, Intel Xeon Platinum 8488C)."]}